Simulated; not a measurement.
{"material": "amorphous As₄₂Te₃₉Se₁₉", "family": "infrared chalcogenide glasses", "design": {"base": "As", "second": "Se", "second_percent": 19, "third": "Te", "third_percent": 39, "fourth": null, "fourth_percent": 0}, "nominal_atomic_percent": {"As": 42.0, "Se": 19.0, "Te": 39.0}, "method": "One cell of this glass, which learned potentials quenched from the melt and DFT then relaxed. One cell's values scatter about the glass's. The melts were cooled under a load, which was chosen to bring six trial glasses near their measured densities. So fast a quench leaves more disorder than a real glass has, and the composition may really crystallise or unmix. VASP then calculated the cells in r²SCAN+rVV10 at one k-point, without spin. A cell counts as relaxed if no force is over 0.15 eV/Å. A learned potential proposes how the ions follow a strain or a field, and directions in which it slides are pinned. That can leave one cell's modulus a fifth too high. The moduli are Voigt's averages, an upper bound. Neighbours are counted within 0.4 Å of the sum of their covalent radii but not across four-membered rings, and their means are over the atoms. The mean bond length averages each kind of bond's median. The formation energy is from the elements' crystals and molecules, whose runs had their own cutoff and k-meshes, with no correction. The electrons' responses are plain r²SCAN's. The spectrum is of independent electrons on a finer mesh, with the empty bands raised by HSE06's shift. Tauc's line is fitted where α is 100,000 to 400,000 per cm. The index is at 1550 nm, from that spectrum alone. The index leaves out the defects' absorption, below the Tauc gap or under 0.25 eV in r²SCAN. A nearly gapless cell's index can be a fifth from the others'.", "check_against_measurements": {"summary": "Against measurements on chalcogenide films and glasses, this method's mean error, and its root-mean-square error in a change, were: density 3% low and 4% (32 cases, and 1 with no value); Young's modulus 14% low and 20% (32 cases); index 7% high and 11% (18 cases); dielectric constant κ 4% high and 24% (8 cases, and 2 with no value); Tauc gap 22% low and 29% (27 cases). Over amorphous materials of all sorts, they were 1% high and 2% for 50 bond lengths, and 1% high and 13% for 53 coordination numbers. Between like materials the Tauc gap did no better than predicting no change. There were too few cases to judge dielectric constant κ. No formation energy or thermal conductivity was compared.", "properties": {"density": {"bar": "met", "least_change_taken_as_resolved": "10%"}, "Young's modulus": {"bar": "missed, with an error in a change of 20%, against a bar of 13% and 44% for predicting no change", "least_change_taken_as_resolved": "22%"}, "refractive index": {"bar": "missed, with an error in a change of 11%, against a bar of 3.5% and 22% for predicting no change", "least_change_taken_as_resolved": "13%"}, "mean bond length": {"bar": "missed, with an error in a change of 2.7% among films, against a bar of 2% and 22% for predicting no change", "least_change_taken_as_resolved": "4%"}, "mean coordination number": {"bar": "missed, with an error in a change of 13% (15% among films), against a bar of 10% and 69% for predicting no change", "least_change_taken_as_resolved": "17%"}}, "failed": {"Tauc gap, between like materials": "an error in a change of 29%, against a bar of 9% and 24% for predicting no change"}}, "atoms_in_the_cell": {"As": 42, "Se": 19, "Te": 39}, "density_g_per_cm3": 5.074, "youngs_modulus_gpa": 15.907, "mean_coordination": 2.44, "mean_bond_length_angstrom": 2.577, "formation_energy_ev_per_atom": 0.075, "bulk_modulus_gpa": 14.181, "shear_modulus_gpa": 6.057, "failures": [], "structure_from_the_learned_potential": {"cubic_cell_side_angstrom": 14.528, "positions_angstrom": {"As": [[2.464, 4.436, 9.559], [8.715, 2.197, 3.423], [12.965, 4.163, 13.714], [1.692, 11.63, 8.381], [2.419, 13.961, 11.796], [11.928, 0.383, 4.431], [7.014, 3.928, 4.228], [10.429, 5.313, 11.584], [14.219, 4.607, 2.679], [6.449, 0.348, 1.179], [0.457, 10.958, 0.272], [13.362, 11.66, 12.981], [7.757, 12.338, 6.244], [3.078, 3.467, 7.359], [5.088, 2.411, 10.467], [1.895, 1.371, 8.086], [5.787, 10.612, 0.686], [4.205, 13.39, 13.488], [3.001, 4.577, 12.704], [7.549, 14.301, 11.461], [7.399, 10.291, 7.624], [8.991, 13.308, 9.687], [12.904, 10.665, 9.48], [13.833, 11.52, 5.609], [12.435, 8.414, 12.612], [11.63, 7.254, 0.199], [5.684, 5.166, 9.741], [12.607, 3.916, 4.427], [13.904, 12.381, 7.93], [5.455, 2.794, 7.419], [1.844, 5.353, 5.302], [6.102, 7.314, 2.491], [6.422, 5.139, 7.373], [8.072, 8.052, 9.511], [6.19, 8.178, 0.179], [3.149, 5.789, 0.315], [12.012, 11.469, 1.906], [9.556, 9.435, 10.929], [7.098, 0.332, 3.545], [13.371, 8.693, 8.134], [3.671, 7.32, 2.905], [10.528, 8.208, 3.561]], "Se": [[9.647, 6.485, 13.532], [11.053, 3.212, 12.612], [14.319, 2.968, 12.131], [3.709, 6.496, 9.446], [13.578, 9.592, 1.657], [9.362, 6.155, 4.034], [4.117, 10.989, 13.493], [3.953, 6.521, 5.177], [7.34, 13.929, 8.05], [7.776, 11.377, 13.984], [12.661, 6.308, 11.452], [7.164, 8.635, 5.866], [10.552, 10.355, 8.887], [12.48, 9.517, 6.057], [9.969, 8.669, 1.258], [4.063, 7.653, 13.654], [11.292, 11.421, 14.133], [3.01, 14.367, 6.623], [1.836, 3.797, 3.401]], "Te": [[13.255, 2.508, 1.303], [7.723, 2.217, 10.478], [7.323, 10.813, 11.513], [9.907, 1.564, 5.684], [1.286, 14.119, 4.715], [8.894, 4.413, 7.909], [4.995, 2.326, 4.797], [5.377, 3.545, 12.898], [10.028, 6.911, 8.147], [4.39, 14.272, 10.051], [5.549, 12.396, 4.825], [10.801, 4.596, 2.559], [8.444, 9.841, 4.048], [1.834, 2.448, 13.577], [14.309, 1.747, 6.511], [13.093, 14.206, 10.4], [4.999, 10.471, 8.512], [9.506, 0.011, 13.206], [1.73, 11.507, 11.028], [0.659, 6.67, 0.425], [14.122, 13.083, 1.794], [8.176, 2.011, 0.023], [4.164, 1.74, 1.471], [13.549, 14.276, 13.212], [1.424, 9.01, 8.051], [3.867, 10.377, 5.775], [3.14, 9.856, 2.876], [8.748, 13.017, 2.499], [7.184, 6.48, 11.396], [11.415, 12.573, 5.45], [0.574, 8.448, 12.801], [3.043, 13.733, 1.35], [10.874, 0.112, 1.973], [6.342, 4.758, 1.799], [0.337, 7.348, 4.29], [13.193, 3.388, 8.586], [12.758, 6.204, 5.646], [0.33, 5.551, 8.551], [10.786, 0.802, 9.41]]}}, "structure_relaxed_by_dft": {"cubic_cell_side_angstrom": 14.658, "positions_angstrom": {"As": [[2.561, 4.32, 9.841], [8.766, 2.328, 3.374], [13.032, 4.292, 13.803], [1.578, 11.773, 8.464], [2.524, 13.858, 11.971], [12.039, 0.449, 4.463], [7.11, 4.051, 4.259], [10.545, 5.421, 11.638], [14.207, 4.765, 2.594], [6.426, 0.183, 1.264], [0.501, 11.33, 0.304], [13.59, 11.956, 13.009], [7.886, 12.427, 6.256], [3.152, 3.622, 7.509], [5.077, 2.337, 10.799], [2.029, 1.393, 7.921], [5.856, 10.638, 0.781], [4.256, 13.316, 13.745], [2.968, 4.524, 12.978], [7.707, 14.246, 11.422], [7.513, 10.3, 7.549], [9.158, 13.479, 9.543], [13.048, 10.446, 9.681], [13.843, 11.663, 5.881], [12.588, 8.547, 12.669], [11.766, 7.352, 0.104], [5.82, 5.079, 9.901], [12.597, 3.86, 4.263], [13.846, 12.352, 8.281], [5.515, 2.793, 7.426], [1.701, 5.313, 5.238], [6.037, 7.414, 2.657], [6.459, 5.149, 7.465], [8.08, 8.132, 9.644], [6.27, 8.187, 0.305], [3.167, 5.85, 0.437], [12.076, 11.674, 1.754], [9.662, 9.385, 11.105], [7.176, 0.382, 3.601], [13.576, 8.658, 8.09], [3.574, 7.404, 2.937], [10.747, 8.276, 3.538]], "Se": [[9.769, 6.612, 13.59], [11.136, 3.306, 12.686], [14.539, 3.182, 12.27], [3.825, 6.388, 9.779], [13.756, 9.915, 1.636], [9.455, 6.317, 4.037], [4.183, 10.913, 13.712], [3.8, 6.515, 5.186], [7.365, 14.031, 8.032], [7.81, 11.495, 14.213], [12.771, 6.427, 11.469], [7.144, 8.769, 5.651], [10.697, 10.339, 9.092], [12.582, 9.626, 6.116], [10.187, 8.816, 1.244], [4.226, 7.598, 13.799], [11.503, 11.458, 14.028], [3.19, 0.003, 6.281], [1.769, 3.985, 3.178]], "Te": [[13.278, 2.647, 1.232], [7.689, 2.116, 10.595], [7.506, 10.845, 11.742], [10.023, 1.756, 5.642], [1.344, 14.447, 4.529], [8.948, 4.49, 7.997], [5.02, 2.506, 4.826], [5.377, 3.575, 13.165], [9.987, 7.047, 8.117], [4.46, 14.354, 10.264], [5.699, 12.589, 4.827], [10.786, 4.743, 2.493], [8.703, 9.97, 4.056], [1.787, 2.351, 13.771], [14.479, 1.712, 6.509], [13.021, 14.506, 10.525], [5.173, 10.538, 8.586], [9.538, 14.554, 13.303], [2.046, 11.406, 11.047], [0.699, 6.821, 0.466], [14.088, 13.4, 1.682], [8.03, 1.829, 14.567], [4.129, 1.59, 1.401], [13.5, 14.58, 13.35], [1.48, 9.15, 8.005], [3.94, 10.6, 5.795], [3.134, 9.999, 3.049], [8.906, 13.233, 2.678], [7.315, 6.467, 11.512], [11.465, 12.736, 5.417], [0.568, 8.668, 12.996], [3.008, 13.711, 1.438], [10.956, 0.284, 1.998], [6.397, 4.901, 1.885], [0.032, 7.3, 4.567], [13.776, 3.113, 8.95], [12.807, 5.839, 5.956], [0.491, 5.488, 8.777], [10.765, 0.959, 9.38]]}}, "run_times": ["melt and quench on a learned NEP in LAMMPS, and an anneal on PET-MAD-S 1.6, 6 runs (100 atoms): 1,246 to 1,586 s each on 4 vCPUs (AMD EPYC).", "r²SCAN+rVV10 relaxation in VASP, 6 runs (100 atoms): 416 to 1,340 s each on 16 vCPUs (AMD EPYC).", "r²SCAN response to a field in VASP, 3 runs (100 atoms): 2,516 to 3,585 s each on 16 vCPUs (AMD EPYC).", "r²SCAN+rVV10 force constants in VASP, 3 runs (100 atoms): 506 to 786 s each on 16 vCPUs (AMD EPYC).", "r²SCAN+rVV10 elastic constants in VASP, with no result: 1,375 s on 16 vCPUs (AMD EPYC).", "HSE06 levels in VASP, 4 runs (100 atoms): 189 to 266 s each on 16 vCPUs (AMD EPYC, Intel Xeon).", "r²SCAN optical spectrum in VASP, 4 runs (100 atoms): 602 to 706 s each on 16 vCPUs (AMD EPYC).", "r²SCAN response to a field in VASP, with no result: 120 s on 16 vCPUs (AMD EPYC).", "r²SCAN+rVV10 elastic constants in VASP, 5 runs (100 atoms): 862 to 1,846 s each on 16 vCPUs (AMD EPYC)."]}